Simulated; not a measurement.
{"formula": "Cs2In2Bi2O", "space_group": "C2/m", "property": "refractive index and optical absorption", "method": {"name": "r²SCAN+rVV10 by independent particles, moved to HSE06's gap, without excitons, local fields, phonons or spin–orbit coupling", "program": "dft", "known_error": "In our test on PbTe, whose gap spin–orbit coupling nearly closes, this method falsely made it a solar cell of 28% efficiency."}, "notes": ["If p, d or f levels of Bi form a band edge, spin–orbit coupling mixes them, which can shrink the spread between polarisations.", "The onsets share the error of HSE06's gap. In our tests on 56 compounds of Tl, Pb or Bi, HSE06 without spin–orbit coupling missed the measured gap by 0.5 eV on average, and was usually too wide.", "The remaining notes are on the crystal's structure and ground state.", "The ground state's two gaps alone don't show whether spin–orbit coupling has inverted the bands.", "Without spin–orbit coupling, the gap in r²SCAN+rVV10 of a compound of Pb, Bi or Po can be far wider than the real one, as it is in PbTe and Bi₂Te₃.", "With spin–orbit coupling a gap in r²SCAN+rVV10 is usually too narrow, unless the bands are inverted, so it needn't be nearer the real one than the gap without."], "caution": "Some of these results are doubtful; see the notes after them.", "structure": {"cell": {"a": 13.781, "b": 4.734, "c": 8.656, "beta": 121.93}, "sites": [["Cs", "4i", 0.4546, 0, 0.7104], ["In", "4i", 0.1697, 0, 0.0645], ["Bi", "4i", 0.1918, 0, 0.7358], ["O", "2a", 0, 0, 0]], "relaxed_in": "r²SCAN+rVV10", "starting_structure": "a calculated one from the Alexandria database"}, "values": {"refractive_index_at_long_wavelengths": 3.11, "electronic_permittivity": 9.66, "refractive_index_at_589_nm": 3.86, "refractive_index_at_589_nm_by_polarisation": {"perpendicular to the bc plane": 2.97, "along c": 3.68, "along b": 4.75}, "birefringence_at_long_wavelengths": 0.837, "birefringence_at_589_nm": 1.788, "abbe_number": null, "onset_of_direct_absorption_at_1_per_μm_eV": 0.98, "onset_above_band_gap_eV": 0.13, "onset_of_direct_absorption_at_10_per_μm_eV": 1.81, "direct_absorption_at_589_nm_per_μm": 22, "efficiency_of_an_ideal_solar_cell_0.5_μm_thick_by_direct_absorption_percent": 25.5}, "ground_state": {"method": "r²SCAN+rVV10", "program": "dft", "energy_above_hull_meV_per_atom": 21, "magnetic_order": "none"}, "notes_on_the_results": {"notes": ["Spin–orbit coupling takes much of HSE06's gap, so this spectrum, which lacks it, may be far from the real one.", "Every transition is moved up by 0.21 eV, which makes the least direct gap 0.91 eV, as in HSE06. The band gap in HSE06 is 0.85 eV, and without phonons nothing is absorbed between the two.", "The transition across r²SCAN+rVV10's least direct gap, at Γ, is allowed: its Kane energy 2|p|²/m is 1.73 eV, as a mean over polarisations. Another strong transition lies only 0.07 eV higher, and isn't counted.", "Some polarisation reaches 1 per μm at 0.94 eV, and at 1.51 eV all of them do, a spread of 0.57 eV. The first polarisation lies perpendicular to the ab plane and the last at 4° from a, 86° apart.", "Up to 8 eV, the mean ε₂, smoothed by 0.1 eV, has peaks of 11 at 2.4 eV and 11 at 3.9 eV.", "Light of 589 nm lies above the direct gap, so the index there is the real part of a complex one, which we haven't tested and which can change fast with the wavelength. The mean index doesn't rise from 656 nm to 486, where it is 3.76 and 3.14, so it has no Abbe number.", "Sunlight (AM1.5G) offers 52.3 mA/cm² above the band gap of 0.85 eV, of which a film 500 nm thick on a mirror, with no reflection at its front, absorbs 49.3 by direct transitions. With only the radiative loss of a perfect absorber with that gap, a film's efficiency would be 25.5%.", "Spin–orbit coupling, which is left out, narrows the least direct gap by 0.58 eV, and may move the onsets by as much. A solar cell's efficiency could be far from this one.", "Spin–orbit coupling may invert these bands, which would make this spectrum's edge false."]}, "run_times": {"this_property": ["HSE06 single point with band energies (7 atoms, 72 k-points, bands at 6 k-points): 35 s on 16 vCPUs (Intel Xeon).", "r²SCAN+rVV10 single point with independent-particle optics (7 atoms, 144 k-points, 82 bands, k·p interpolation between the k-points): 68 s on 4 vCPUs (Intel Xeon).", "r²SCAN+rVV10 single point with independent-particle optics (7 atoms, 144 k-points, 1 k-point for the optics, 13 empty bands): 48 s on 4 vCPUs (Intel Xeon).", "Together these used 17 vCPU-minutes."]}}